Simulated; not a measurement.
{"formula": "BiSc2IrO8", "space_group": "Cmmm", "property": "surface energy and band edges", "of": {"face": "(1 0 0)", "termination": "O, with O at 0.66 Å beneath it as cut"}, "method": {"name": "r²SCAN on a slab", "program": "dft", "known_error": "Magnets with a gap are untested, and on ten faces of other crystals ionisation energies were on average 0.8 eV too low in r²SCAN and 0.4 eV off in HSE06, and up to 1.7 and 1.1 too low."}, "notes": ["The slab was started in the crystal's magnetic order, and no other was tried at the face.", "The band edges are the crystal's own, and leave out the face's states in the gap.", "The moments are sizes, for each element's outermost atoms, however deep those lie. Each is within a sphere whose radius is about 0.4 of its atom's shortest bond, so a change in that bond at the face changes the value by that alone.", "The cut isn't flat, but goes round some atoms.", "The cut breaks 9.1 Sc–O (2.12 Å) and 4.6 Bi–O (2.08 Å) bonds per nm², for the two new faces together.", "The slab's atoms weren't shaken in DFT, so any distortion that orders the orbitals at the face may have been missed. In our tests with a U on six faces whose ions have a choice of orbitals, shaking lowered two surface energies, by 12 and 23%.", "The slab is bare and stoichiometric. A learned potential (PET-OMat) chose its cut and starting positions, from which r²SCAN relaxed it, with its middle held. A reconstruction may have been missed.", "The remaining notes are on the crystal's structure and ground state.", "The magnetic orders were compared without spin–orbit coupling, which is strong on Ir, and can change which is lowest.", "r²SCAN can choose the wrong magnetic order, or give one to a crystal that really has none."], "caution": "The crystal's structure or ground state is in some doubt; see the notes after the results.", "structure": {"cell": {"a": 6.674, "b": 6.835, "c": 6.43}, "sites": [["Bi", "2a", 0, 0, 0], ["Sc", "4l", 0, 0.5, 0.2544], ["Ir", "2d", 0, 0, 0.5], ["O", "4g", 0.3119, 0, 0], ["O", "4h", 0.2873, 0, 0.5], ["O", "8n", 0, 0.1889, 0.2697]], "relaxed_in": "r²SCAN", "starting_structure": "a calculated one from the Alexandria database", "slab": {"atoms": 144, "thickness_A": 20.0, "surface_cell": {"a": 6.84, "b": 12.86, "gamma": 90.0}}}, "values": {"surface_energy_J_per_m2": 1.32, "ionisation_energy_eV": 6.71, "electron_affinity_eV": 5.86, "gap_at_face_eV": 0.23, "filled_surface_states_above_valence_top_eV": 0.14, "empty_surface_states_below_conduction_bottom_eV": 0.47, "tensile_surface_stress_averaged_over_directions_N_per_m": -0.6, "outer_atoms_move_out_from_slab_middle_A": {"O": -0.12}, "moment_within_spheres_of_topmost_atoms_μB": {"Ir": 0.38}, "their_moment_within_spheres_in_the_crystal_μB": {"Ir": 0.8}}, "ground_state": {"method": "r²SCAN", "program": "dft", "energy_above_hull_meV_per_atom": 0, "magnetic_order": "antiferromagnetic"}, "notes_on_the_results": {"notes": ["A calculation of the band edges in HSE06 failed.", "The values leave out spin–orbit coupling, which takes the crystal's gap from 0.85 to 0.81 eV, and can move both band edges.", "The remaining notes are on the crystal's structure and ground state.", "Without a U, the gap in r²SCAN of a compound with moments on an open d shell can be several times too narrow."]}, "run_times": {"this_property": ["The learned potential PET-OMat, first guess at the structure, which DFT may not use (24 atoms): 11 s on 4 vCPUs (Intel Xeon).", "The learned potential PET-OMat, screening and relaxations of candidate slabs, 5 runs: from 8 s (at most 96 atoms) to 6.9 min (at most 96 atoms, 8 faces) on 16 vCPUs, summing to 18 min.", "r²SCAN relaxation in a fixed cell, 6 runs (spin-polarised, cell with vacuum): from 61 s (72 atoms, 8 k-points, 5 steps) to 5.3 min (192 atoms, 4 k-points, 6 steps) on 16 vCPUs, summing to 21 min.", "r²SCAN single point, 15 runs (spin-polarised): from 16 s (24 atoms, 150 k-points) to 8.6 min (192 atoms, 9 k-points, cell with vacuum) on 16 vCPUs, summing to 41 min.", "r²SCAN single point, 2 runs (192 atoms, 25 k-points, spin-polarised, cell with vacuum): 8.0 to 8.9 min each on 32 vCPUs (AMD EPYC).", "r²SCAN single point with band energies, 4 runs (spin-polarised): from 11 s (24 atoms, 75 k-points, bands at 1 k-point) to 13 min (192 atoms, 9 k-points, bands at 10 k-points, cell with vacuum) on 16 vCPUs (AMD EPYC), summing to 21 min.", "r²SCAN single point with band energies (24 atoms, 3×3×3 k-mesh, bands at 1 k-point, spin-polarised): 22 s on 4 vCPUs (Intel Xeon).", "HSE06 single point with band energies (24 atoms, 3×3×3 k-mesh, bands at 5 k-points, spin-polarised): 44 s on 16 vCPUs (AMD EPYC).", "HSE06 single point, 2 runs (spin-polarised, cell with vacuum): 6.5 min (72 atoms, 6 k-points) and 16 min (120 atoms, 4 k-points) on 16 vCPUs (AMD EPYC).", "HSE06 single point, unfinished (96 atoms, 6 k-points, spin-polarised, cell with vacuum): 5.0 h on 32 vCPUs (Intel Xeon).", "Together these used 202 vCPU-hours.", "These runs were for 4 cuts of its faces together."]}}